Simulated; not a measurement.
{"formula": "VP2O7", "space_group": "P2_1/c", "property": "relaxed structure and formation energy", "method": {"name": "r²SCAN+U (U = 1 eV on V)", "program": "dft", "known_error": "On oxides and halides with a U in our tests, it missed measured formation enthalpies by 0.03 eV per atom and volumes by 1% on average. Its competing phases and elements may have used any of our builds. Put on one zero, their energies agreed within 0.13 meV per atom in nine of ten, but about one magnetic run in fifty ended in another state."}, "notes": ["DFT took every step of the relaxation. No distortion of lower symmetry was looked for, except any that an order of spins or orbitals brings, so the crystal may be unstable against one.", "The hull is built from a list of measured and predicted phases of these elements, in the same method. Most of those were relaxed by a learned potential and then loosely by DFT, which in a few left the potential's cell as it was.", "The energies of the metals with a U, and of O₂, F₂ and Cl₂, each have a shift that is fitted to measured formation enthalpies.", "A label such as P1 counts that element's sites, in the structure's order.", "The formation energy is relative to V's fitted energy, black P (measured enthalpies usually start from red P or else from white P, which lies higher) and O₂'s fitted energy.", "In our tests on six oxides and oxyhalides of Ti or V with one d electron, the gap in r²SCAN with a U was 0.1 to 0.7 eV too narrow in three, but about 0.8 too wide in the three whose measured gaps are only 0.1 to 0.2 eV.", "r²SCAN+U can choose the wrong magnetic order, or give one to a crystal that really has none.", "A U can give moments to a compound with one d electron that really has none, as it does the metal SrVO₃, and VO₂, whose ions really pair."], "caution": "Some of these results are doubtful; see the notes after them.", "values": {"formation_energy_eV_per_atom": -2.459, "energy_above_hull_meV_per_atom": 0, "band_gap_eV": 1.01, "gap_is_direct": true, "least_direct_gap_eV": 1.01, "density_g_per_cm3": 2.98, "volume_Å3_per_atom": 12.53, "magnetic_order": "ferromagnetic", "kind_of_order_is_decided_in_this_method": true, "net_moment_μB_per_formula_unit": 1.0, "dimensions_of_bonding": 3, "is_polar": false, "nearest_neighbours_Å": {"P–O": 1.5, "V–O": 1.84}, "neighbours": {"V": "6 O at 1.84 to 1.98 Å [VO₆ octahedron, angles 86 to 95°]", "P1 and P2": "4 O at 1.50 to 1.60 Å", "O1, O2, O3, O4, O5 and O7": "1 P at 1.50 to 1.53 Å and 1 V at 1.84 to 1.98 Å (P–O–V 132 to 164°)", "O6": "2 P at 1.59 and 1.60 Å (132° apart)"}, "lowest_mixture_of_other_formulas": [{"formula": "V2P5O16", "space_group": "P2/c", "share_of_atoms": 0.767, "formation_energy_eV_per_atom": -2.464, "structure_is_from": "the Materials Project"}, {"formula": "VO(PO4)", "space_group": "P4/n", "share_of_atoms": 0.233, "formation_energy_eV_per_atom": -2.397, "structure_is_from": "the Materials Project"}], "energy_above_that_mixture_meV_per_atom": -10}, "measured": ["Measured on VP2O7 (P21): volume 12.38 Å³/atom (diffraction)."], "structure": {"cell": {"a": 7.163, "b": 7.968, "c": 9.375, "beta": 110.47}, "sites": [["V", "4e", 0.2236, 0.0093, 0.2544], ["P", "4e", 0.1752, 0.7036, 0.4528], ["P", "4e", 0.4271, 0.2397, 0.5557], ["O", "4e", 0.0344, 0.5816, 0.3388], ["O", "4e", 0.1404, 0.6161, 0.8986], ["O", "4e", 0.169, 0.6817, 0.6109], ["O", "4e", 0.301, 0.1914, 0.3947], ["O", "4e", 0.3138, 0.1424, 0.12], ["O", "4e", 0.3899, 0.6512, 0.4534], ["O", "4e", 0.4845, 0.5868, 0.8456]], "relaxed_in": "r²SCAN+U (U = 1 eV on V)", "before_relaxation": {"source": "a calculated one from the Materials Project", "space_group": "P2_1/c", "cell": {"a": 7.154, "b": 7.963, "c": 9.35, "beta": 110.34}, "sites": [["V", "4e", 0.2238, 0.0093, 0.2543], ["P", "4e", 0.1747, 0.7041, 0.4528], ["P", "4e", 0.4276, 0.2403, 0.5556], ["O", "4e", 0.0342, 0.5833, 0.3382], ["O", "4e", 0.1411, 0.6154, 0.8995], ["O", "4e", 0.1675, 0.6818, 0.6106], ["O", "4e", 0.3031, 0.1916, 0.3946], ["O", "4e", 0.3139, 0.141, 0.1187], ["O", "4e", 0.3889, 0.652, 0.4534], ["O", "4e", 0.4849, 0.5884, 0.8447]]}}, "notes_on_the_results": {"notes": ["Through its 6 O, V shares corners with 6 P. Through its 4 O, each P shares corners with 3 V and 1 P (P–O–P 132°).", "Started from a learned potential's guess instead, DFT ends with 16 of the 40 atoms over 0.15 Å from the places that are given, by up to 0.25 Å for O, in a cell that is strained by up to 3%. That is 28 meV lower for all 40 atoms together, though on another k-mesh.", "Another structure of this formula, one from Alexandria in space group P-1, lies 3 meV per atom below the crystal, which counts as a tie, and has nearly the same volume.", "The gap depends on the magnetic order: on the k-points of the final runs in r²SCAN+U, an order with opposed spins at +0.8 meV per V has a gap about 0.3 eV wider than the given order's.", "Occupations of the d shells' natural orbitals, out of 1 for each spin, with U = 1 eV on V: V, majority 0.98, 0.32, 0.29, 0.22, 0.21 and minority 0.28, 0.26, 0.18, 0.16, 0.11.", "The electrons with a U may settle in several states, and this is the lowest that a search found in this cell.", "The band gap is direct, at Γ. Both edges of the gap belong to the majority spin."]}, "run_times": {"relaxation_and_ground_state": ["The learned potential PET-OMat, first guess at the structure, which DFT may not use (40 atoms): 24 s on 4 vCPUs (Intel Xeon).", "r²SCAN+U single point, 48 runs (spin-polarised): from 7 s (40 atoms, 12 k-points, light settings) to 3.0 min (80 atoms, 45 k-points) on 16 vCPUs (Intel Xeon), summing to 27 min.", "r²SCAN+U single point, 2 runs (40 atoms, 24 k-points, light settings): 21 to 26 s each on 4 vCPUs (Intel Xeon).", "r²SCAN+U search for the lowest filling of the orbitals, 4 runs (40 atoms, 6 k-points, spin-polarised, light settings): 32 s to 4.5 min each on 4 vCPUs (Intel Xeon), summing to 7.7 min.", "r²SCAN+U relaxation, 3 runs (40 atoms, spin-polarised): from 20 s (18 k-points, 5 steps) to 38 s (24 k-points, 8 steps) on 16 vCPUs (Intel Xeon), summing to 85 s.", "r²SCAN+U single point with band energies, 2 runs (40 atoms, 90 k-points, spin-polarised): 42 s (bands at 11 k-points) and 1.7 min (bands at 76 k-points) on 16 vCPUs (Intel Xeon).", "Together these used 8.8 vCPU-hours."]}}